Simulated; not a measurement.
{"formula": "SrPdZn2Sn", "space_group": "Imm2", "property": "optical response and colour of a metal", "method": {"name": "r²SCAN", "program": "dft", "known_error": "In our tests on 21 metals, its reflectance near 633 nm missed the measured one by 4 percentage points in the median, but by 19 to 28 in copper, TiN and AuAl₂, and in an earlier test by 38 in VN."}, "notes": ["The spectrum is that of independent particles, without local fields or spin–orbit coupling. The free electrons' damping isn't calculated, but taken as 0.1 eV. The transitions between bands are smeared by 0.1 eV, and their lifetimes, which would smooth peaks and dips, are left out.", "A reflectance is a flat surface's at normal incidence, and the colour is that of its mirror reflection in daylight. They and ε are means over polarisations. The film is free-standing and has that mean ε, and the sunlight is AM1.5G. The sphere is far smaller than the wavelength, and a value for a range is a mean over photon energy.", "The lowest plasmon is taken as the first energy at which ε₁ rises through zero with an ε₂ under 2, or under 5 if that zero is sharp. The strongest peak of energy loss can lie far higher. Over 8 eV ε₁ often grazes zero, so the plasmon can be many eV wide, and another zero could have counted. Its energy hasn't been tested against measurement."], "values": {"unscreened_plasma_energy_of_free_electrons_eV": 4.86, "least_unscreened_plasma_energy_over_polarisations_eV": 4.65, "polarisation_of_plasmon_and_onset": "none, as they are those of the mean ε", "lowest_plasmon_eV": 11.48, "interband_onset_eV": null, "reflectance_percent": {"450 nm": 59, "550 nm": 64, "633 nm": 61, "650 nm": 61}, "permittivity_at_633_nm": {"ε1": -4.1, "ε2": 20}, "interband_ε2": {"0.5 eV": 25, "0.75 eV": 30, "1 eV": 28, "1.25 eV": 22, "1.5 eV": 28, "2 eV": 20, "3 eV": 7.0, "5 eV": 5.6}, "plasmonic_quality_−ε1/ε2_at_633_nm": 0.21, "colour_CIELAB": {"L*": 84, "a*": -3, "b*": 4, "C*": 5}, "sunlight_absorbed_by_an_opaque_piece_percent": 38, "daylight_through_a_10_nm_film_percent": 25, "width_of_hyperbolic_range_eV": 0.0, "absorption_of_a_small_sphere_in_water_um2_per_um3": {"400 to 700 nm": 24, "700 to 1350 nm": 5.3}, "mean_interband_ε2_from_800_to_2500_nm": 27}, "structure": {"cell": {"a": 4.594, "b": 4.653, "c": 10.28}, "sites": [["Sr", "2a", 0, 0, 0], ["Pd", "2b", 0, 0.5, 0.2496], ["Zn", "2a", 0, 0, 0.6399], ["Zn", "2b", 0, 0.5, 0.7403], ["Sn", "2a", 0, 0, 0.3752]], "relaxed_in": "r²SCAN", "starting_structure": "a calculated one from the Alexandria database"}, "ground_state": {"method": "r²SCAN", "program": "dft", "energy_above_hull_meV_per_atom": 134, "magnetic_order": "none"}, "notes_on_the_results": {"notes": ["The free electrons' plasma energy is 4.86 eV (4.6 along a, 4.9 along b and 5.0 along c). The mean ε₁ first rises through zero at 1.26 eV, but with an ε₂ of 24 that is too damped to count as a plasmon. The lowest zero that is sharp, or has little loss, is the plasmon at 11.48 eV.", "Up to 8 eV, the mean ε₂ of the transitions between bands has local peaks of 32 at 0.8 eV and 29 at 1.4 eV. It is already over 1 at 0.3 eV, the lowest energy that is looked at, so no onset is given. A clear window, in which it stays under 1 just above the plasmon, is looked for only where the plasmon lies under 5 eV.", "At 633 nm, by axis, ε is 5.6 + 25i along a, −6.0 + 21i along b and −12 + 14i along c. Depending on the polarisation, it reflects 55% along a, 60% along b and 69% along c, a contrast of 14 points.", "The absorption of a small sphere of it in water has no strong, clear peak between 0.5 and 5 eV, but rises to 92 μm² per μm³ by 5 eV. The sphere's plasmon needs ε₁ near −3.5 and a small ε₂.", "From 3.22 eV to 3.83 eV, ε₁ is negative for one polarisation and positive for another, and that is the widest of several such stretches. But to count as hyperbolic it has to be larger in size than ε₂ in both, and no such range is 0.05 eV wide. Within that stretch it comes nearest at 3.48 eV, where ε is −3.5 + 6.4i along a, −1.8 + 6.9i along b and 2.1 + 6.1i along c."]}, "run_times": {"this_property": ["r²SCAN single point with independent-particle optics (5 atoms, 600 k-points, 76 bands, k·p interpolation between the k-points): 3.1 min on 4 vCPUs (Intel Xeon)."]}}